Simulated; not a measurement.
{"formula": "LaCu9Zn2", "space_group": "I4_1/amd", "property": "orbital make-up of the electronic states", "method": {"name": "r²SCAN, with Löwdin's projections of the states", "program": "our DFT code", "known_error": "In our tests on 61 crystals, our DFT code and VASP agreed within 0.05 eV on a centre and 1 point on a share nine times in ten, but another choice of orbitals often changes a share by 10 to 60% of itself, and typically moves a centre by 0.1 eV, or by 0.3 for an early metal's d and 0.7 for a metal's p."}, "notes": ["Our DFT code projects the states on free atoms' orbitals, made orthogonal by Löwdin's method, and our own script averages over energy, so counts and shares are approximate.", "A shell's centre is the mean energy of the middle 80% of its filled states, over all its element's atoms, and its marks are the means around their 10% and 90% points. Its count includes its share of the bonds, so a formally empty shell has one too.", "In our tests against measurement (in arXiv:1505.05245 and arXiv:2007.11150), r²SCAN put the d states of Zn and Cd 1.6 to 3.2 eV too high.", "Energies are from the Fermi level, and states are counted down to −12 eV, or −17 for La 5d and Zn 3d. A shell may have gaps between its marks, so its centre is a mean and needn't be a level. Weight in a distant band can pull a mark far out, and the centre too.", "Densities of states are of both spins, and are converged to about 5%, except beside narrow peaks and in dips. Those at the Fermi level are averaged over about 0.1 eV, so beside a steep edge they take in its tail.", "The d shell of La is wide enough to take in part of the neighbours' states, so its weight in the filled states and at the Fermi level can be too high.", "The f shell of La is empty in the free atom, so its count is mixed in from other states, and its weight in the filled states and at the Fermi level depends much on the projection."], "caution": "Some of these results are doubtful; see the notes after them.", "structure": {"origin_choice": 2, "cell": {"a": 10.072, "c": 6.615}, "sites": [["La", "4a", 0, 0.75, 0.125], ["Cu", "4b", 0, 0.25, 0.375], ["Cu", "32i", 0.1239, 0.0411, 0.1852], ["Zn", "8d", 0, 0, 0.5]], "relaxed_in": "r²SCAN", "starting_structure": "a calculated one from the Alexandria database"}, "values": {"filled_shells": {"La 5d": {"electrons_per_atom": 2.5, "centre_eV": -2.65, "lower_mark_eV": -5.8, "upper_mark_eV": -0.2}, "La 4f": {"electrons_per_atom": 0.2, "centre_eV": -2.26, "lower_mark_eV": -4.5, "upper_mark_eV": -0.2}, "Cu 3d": {"electrons_per_atom": 9.8, "centre_eV": -3.11, "lower_mark_eV": -4.3, "upper_mark_eV": -2.1}, "Zn 3d": {"electrons_per_atom": 10.0, "centre_eV": -7.65, "lower_mark_eV": -7.8, "upper_mark_eV": -7.1}}, "states_at_the_fermi_level_per_eV_per_atom": 0.45, "mean_states_per_eV_per_atom_in_ranges_from_the_fermi_level": {"−1.5 to 0 eV": 0.37, "−0.3 to 0 eV": 0.43, "0 to 0.3 eV": 0.4, "0 to 1.5 eV": 0.4}, "shares_at_the_fermi_level_percent": {"La 5d": 23, "Cu 3d": 19, "La 4f": 2, "the rest": 55}, "states_at_the_fermi_level_per_eV_per_atom_of_its_element": {"La 5d": 1.27, "La 4f": 0.1, "Cu 3d": 0.12, "Zn 3d": 0.009}}, "ground_state": {"method": "r²SCAN", "program": "our DFT code", "energy_above_hull_meV_per_atom": 23, "magnetic_order": "none"}, "notes_on_the_results": {"notes": ["Within 1.5 eV of the Fermi level the density of states, per eV and atom and averaged over about 0.1 eV, is highest (0.53) at +0.45 eV. Within 1.5 eV of the Fermi level it is lowest (0.23) at the upper end of that range.", "The rest of the states lies in shells that aren't named, such as most elements' outer s, or in no orbital, as between the atoms. At the Fermi level it is so large that the named shells are a poor description. Most metals' empty p shells aren't projected on, so their neighbours' counts and shares take in part of that weight.", "The remaining notes are on the crystal's structure and ground state.", "Learned potentials relaxed some other structures of this formula and put them higher, and DFT didn't calculate them, so one may still be lower."]}, "run_times": {"this_property": ["Our DFT code, r²SCAN single point with density of states (24 atoms, 7×7×7 k-mesh, 12×12×12 k-mesh for the density of states): 3.1 min on 16 vCPUs (Intel Xeon)."]}}